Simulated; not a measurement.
{"formula": "Tl2ScPaTe4", "space_group": "P2/m", "property": "band gap", "method": {"name": "HSE06, without phonons or spin–orbit coupling", "program": "dft", "known_error": "In our tests HSE06 and r²SCAN disagreed on which magnets are half-metals, as on Co₂MnSi and Co₂FeSi, and we have no test of one spin's gap against measurement."}, "notes": ["HSE06 exaggerates a metal's splitting of the spins, and can make a half-metal of one that really has no such gap, or no moments.", "The calculation keeps the crystal's symmetry, so it could miss a gap that needs orbitals or charges to order, or atoms to pair.", "The remaining notes are on the crystal's structure and ground state.", "Few compounds of Pa have been made, so a missing competing phase is likelier than usual.", "A partly filled 5f shell has several states in r²SCAN, and a calculation can end in one that is up to 0.1 eV per atom above the lowest, with another gap and another ranking of the magnetic orders. In our tests, r²SCAN's volumes for metals with moments on uranium, plutonium or americium ran from 6% too small to 15% too large.", "The ground state's moments on protactinium are the spins alone, without the orbital moments that spin–orbit coupling brings. The real moments on protactinium, and their order, may be quite different, and in many such metals they vanish.", "DFT can miss strong correlation in the 5f bands of protactinium, so the real states at the Fermi level may be quite different.", "r²SCAN+rVV10 can give a metal moments that are too large, or that the real one lacks, and can choose the wrong order."], "caution": "The crystal's structure or ground state is in some doubt; see the notes after the results.", "values": {"band_gap_eV": 0.0, "gap_of_one_spin_eV": 0.99}, "structure": {"cell": {"a": 7.498, "b": 4.241, "c": 8.586, "beta": 106.02}, "sites": [["Tl", "1a", 0, 0, 0], ["Tl", "1e", 0.5, 0.5, 0], ["Sc", "1f", 0, 0.5, 0.5], ["Pa", "1g", 0.5, 0, 0.5], ["Te", "2m", 0.2233, 0, 0.7085], ["Te", "2n", 0.2475, 0.5, 0.2807]], "relaxed_in": "r²SCAN+rVV10", "starting_structure": "a calculated one from the Alexandria database"}, "ground_state": {"method": "r²SCAN+rVV10", "program": "dft", "energy_above_hull_meV_per_atom": 37, "band_gap_eV": 0.0, "band_gap_with_spin_orbit_eV": 0.0, "magnetic_order": "ferromagnetic", "kind_of_order_is_decided_in_this_method": false}, "notes_on_the_results": {"notes": ["It is a half-metal in HSE06: the minority spin has a gap of 0.99 eV, with the Fermi level about 0.7 eV above the gap's lower edge.", "In r²SCAN+rVV10 it is a half-metal too.", "The remaining notes are on the crystal's structure and ground state.", "The magnetic order is undecided, since the lowest states are too close to rank with confidence.", "Spin–orbit coupling takes the ground state's density of states at the Fermi level from 0.33 to 0.45 per eV per atom."]}, "run_times": {"this_property": ["HSE06 single point with band energies (8 atoms, 72 k-points, bands at 9 k-points, spin-polarised): 13 min on 16 vCPUs (AMD EPYC).", "HSE06 single point with band energies (8 atoms, 72 k-points, bands at 9 k-points, spin-polarised): 8.8 min on 32 vCPUs (Intel Xeon).", "PBEsol+U single point, 4 runs (8 atoms, 12 k-points, spin-polarised): 19 s to 1.7 min each on 4 vCPUs (Intel Xeon), summing to 3.2 min.", "PBEsol+U search for the lowest filling of the orbitals (8 atoms, 12 k-points, spin-polarised, light settings): 3.0 min on 4 vCPUs (Intel Xeon).", "Together these used 8.6 vCPU-hours."]}}